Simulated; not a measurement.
{"formula": "FrCuMgSe2", "space_group": "Cmme", "property": "spin–orbit splittings at the band edges", "method": {"name": "r²SCAN with spin–orbit coupling", "program": "dft", "known_error": "In our tests on 11 semiconductors with no atom heavier than tellurium, r²SCAN's split-off energies were typically 5% under the measured ones (in Carrier and Wei, arXiv:cond-mat/0403409), while its gaps are usually too narrow, and its spin splittings have had only one test against measurement (Sakano et al., arXiv:1205.3005)."}, "notes": ["The bands, and so the gap, were made self-consistent with spin–orbit coupling, with no atom moved.", "The crystal has an inversion, which with time reversal keeps every level twofold, so no band's spins are split.", "Coordinates of k are in the reciprocal axes of the conventional cell.", "The remaining notes are on the crystal's structure and ground state.", "Nearly all the compounds of Fr from which the hull is built are copies of like elements' compounds, so a missing competing phase is likelier than usual.", "r²SCAN+rVV10 puts Cu's and Ag's filled d levels too high, so such a compound's gap is typically 0.6 to 1.1 eV too narrow, and can close."], "structure": {"cell": {"a": 6.433, "b": 14.713, "c": 6.098}, "sites": [["Fr", "4g", 0, 0.25, 0.2301], ["Cu", "4c", 0, 0, 0], ["Mg", "4b", 0.25, 0, 0.5], ["Se", "8m", 0, 0.1027, 0.723]], "relaxed_in": "r²SCAN+rVV10", "starting_structure": "a guess, made by putting other elements into another crystal's structure, with its cell estimated from like compounds, by learned potentials and a fit to DFT's volumes"}, "values": {"r²SCAN_gap_without_the_coupling_eV": 2.37, "r²SCAN_gap_with_the_coupling_eV": 2.37, "valence_top_at": "zone-boundary point k = (0, 1, 0)", "conduction_bottom_at": "zone-boundary point k = (0, 1, 0)", "valence_spin_splitting_meV": 0, "valence_spin_splitting_coefficient_α_eV_Å": 0, "conduction_spin_splitting_meV": 0, "conduction_spin_splitting_coefficient_α_eV_Å": 0}, "ground_state": {"method": "r²SCAN+rVV10", "program": "dft", "energy_above_hull_meV_per_atom": 1, "magnetic_order": "none"}, "notes_on_the_results": {"notes": ["Without the coupling, neither edge is a threefold level that lies clear of the other bands, so no split-off energy is given."]}, "run_times": {"this_property": ["r²SCAN single point, 2 runs (10 atoms): 13 s (36 k-points) and 40 s (144 k-points) on 4 vCPUs (Intel Xeon).", "r²SCAN single point with band energies, 2 runs (10 atoms, 36 k-points): 19 s (bands at 4 k-points) and 34 s (bands at 63 k-points) on 4 vCPUs (Intel Xeon).", "r²SCAN+SOC single point with band energies (10 atoms, 36 k-points, with a search for the band edges over many further k-points): 5.0 min on 16 vCPUs (Intel Xeon).", "Together these used 87 vCPU-minutes."]}}